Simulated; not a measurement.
{"step": "CHCHCHCHCHO* → CHCHCHCCHO* + H*", "face": "Cu(111)", "about": "Part of a network of reactions for the thermal atomic layer deposition of Cu on itself. The slab was cut from the crystal at rev-vdW-DF2's lattice (a = 3.608 Å), and is 6.2 Å thick, with its lowest 50% of atoms held. In rev-vdW-DF2's tests of this slab with Cl, CO and an adatom, a finer k-mesh than the energies' moved an energy of adsorption by up to 0.02 eV (1.4%), a wider cell (where the site was the same) by 0.03 eV (2.2%), and more held layers by 0.04 eV (3.0%), where the percentages are of those energies' mean size.", "method": "Plane-wave PAW DFT in our DFT code. rev-vdW-DF2 made the structures and vibrations, from starts that learned potentials proposed, and r²SCAN+rVV10, optB88-vdW and RPBE are single points on those structures. optB88-vdW is close kin to rev-vdW-DF2, so their agreement shows little, and RPBE has no dispersion, so it binds large fragments too weakly. A star marks what is adsorbed. Each fragment is alone in its cell on a clean face, where a film that grows is crowded and rough. Energies are electronic, with no zero-point energy unless they say so. The slab is Cu64, with its lowest 32 atoms held, in a cell of 0.90 nm² by 22.5 Å, with a dipole correction. Its k-mesh is 2×2 shifted for structures and 4×4 shifted for energies, which are extrapolated from a Gaussian smearing of 0.2 eV. Each energy had a search for lower electronic states. rev-vdW-DF2's also tested for a magnet, and the other methods have spin only where it found one. Wavenumbers are with the slab held still, so by the reduced mass the stretch of a bond to one of its atoms is too low, by up to about half where that atom is much the lighter. Reactants and products are each at their lowest found, and apart, from runs that aren't among those timed here. Atoms count as bonded within 1.22 times the sum of their covalent radii plus 0.1 Å, and hollows of different stacking aren't told apart.", "search": "The learned potential PET-MAD began 18 scans and 40 guesses with the bonds half made, and refined the lowest, which it also tried at 24 other places. Another learned potential climbed from 32 copies of the lowest tops. DFT tried 2 of the lowest paths, and a lower one may exist. Moves between sites and conformers are taken to be faster than the step. One calculator jumped between all these structures, which is the likely cause of any warning on its trajectory's energy.", "known_errors": ["Against 15 barriers of small molecules on Ru, Rh, Ir and NiAl, derived from measurements (three are those of functionals that match molecular beams, one of them RPBE), the mean absolute error was 0.41 eV (46% of the mean size) in rev-vdW-DF2, 0.50 (55%) in r²SCAN+rVV10, 0.35 (39%) in optB88-vdW and 0.16 (18%) in RPBE. On average rev-vdW-DF2 put the 7 from the gas 0.56 eV (77%) too low, the 5 splittings on the surface 0.29 eV (31%) too low and the 3 recombinations 0.28 eV (22%) too high. In rev-vdW-DF2, 29 differences between them of over 0.2 eV (0.87 on average) were 58% off, and 86% had the right sign. So rev-vdW-DF2 missed our pass mark (0.2 eV and 25%, with differences under 50% off and 85% right in sign). RPBE met it. Trends between faces are barely tested. No measured case had a halogen, a precursor or a large ligand, or was on Mo or a silicide.", "A random 162 steps were searched again on PET-MAD alone, about three times as hard and from another seed. In rev-vdW-DF2 its top was over 0.1 eV lower (about 14% of a typical barrier) in 24, and that much higher in 11. Only 10 of the lower ones were converged saddles that lead to the products, and those were at most 0.5 eV lower.", "As a test of the program alone, VASP made r²SCAN+rVV10 single points on the same structures for 1099 steps of smaller fragments without spin. Its barriers differed from our DFT code's by a mean 0.004 eV (0.6% of their mean size), and by at most 0.03."], "outcome": "The top is a saddle that was converged on DFT's forces, with a negative curvature along its mode. DFT relaxations from its two sides gave the structures before and after it. Those could stop at 0.05 eV/Å, so either may be a shelf and no true minimum.", "top_above_the_reactants_eV": {"rev-vdW-DF2": 1.12, "r²SCAN+rVV10": 1.24, "optB88-vdW": 1.12, "RPBE": 0.97, "range": "0.27 eV, 24% of their mean size (0.12 eV without RPBE)"}, "reaction_energy_eV": {"rev-vdW-DF2": 0.5, "r²SCAN+rVV10": 0.52, "optB88-vdW": 0.5, "RPBE": 0.37, "range": "0.15 eV, 32% of their mean size (0.02 eV without RPBE)", "signs": "agree"}, "rates": {"about": "By transition-state theory, at kT/h over the highest in free energy of the top and the two sides, with no tunnelling, diffusion or count of equivalent paths. Where two fragments meet, a constant is per site, and is to be multiplied by both coverages. The adsorbate's atoms vibrate harmonically on a rigid slab, with imaginary modes and those under 50 cm⁻¹ raised to that, which understates the entropy of what is loosely bound.", "°C": [200, 300, 400], "forward": {"rev-vdW-DF2_zero_point_change_to_the_top_eV": -0.16, "rev-vdW-DF2_prefactor_over_the_top_at_300_°C_per_s": "7.2e+12", "log10_rate_constant_per_s": {"rev-vdW-DF2": [2.6, 4.4, 5.7], "r²SCAN+rVV10": [1.3, 3.3, 4.8], "optB88-vdW": [2.5, 4.4, 5.7], "RPBE": [4.2, 5.7, 6.8], "range": [2.9, 2.4, 2.0], "range_without_RPBE": [1.3, 1.1, 0.9]}}, "backward": {"rev-vdW-DF2_zero_point_change_to_the_top_eV": -0.05, "rev-vdW-DF2_prefactor_over_the_top_at_300_°C_per_s": "6.3e+12", "log10_rate_constant_per_s": {"rev-vdW-DF2": [6.7, 7.8, 8.6], "r²SCAN+rVV10": [5.6, 6.9, 7.8], "optB88-vdW": [6.5, 7.7, 8.5], "RPBE": [6.9, 7.9, 8.7], "range": [1.3, 1.0, 0.9], "range_without_RPBE": [1.1, 0.9, 0.8]}}}, "in_rev-vdW-DF2": {"apart": {"CHCHCHCHCHO*": "C to 3 Cu; C to 1 Cu (×2); O to 1 Cu", "CHCHCHCCHO*": "C to 3 Cu; C to 2 Cu; O to 1 Cu", "H*": "H to 3 Cu"}, "along_the_path": {"before": {"eV_against_the_top_on_the_structures_mesh": -0.95, "parting_C7–H8_Å": 1.1, "bonded": "C to 3 Cu; C to 1 Cu (×2); O to 1 Cu"}, "top": {"eV_against_the_top_on_the_structures_mesh": 0.0, "parting_C7–H8_Å": 1.75, "bonded": "C to 3 Cu; C to 1 Cu; H to 2 Cu; O to 1 Cu"}, "after": {"eV_against_the_top_on_the_structures_mesh": -0.11, "parting_C7–H8_Å": 2.37, "bonded": "C to 3 Cu; C to 1 Cu; H to 2 Cu; O to 1 Cu"}}, "at_the_top": {"bonds_to_the_slab_Å": {"C1–Cu(s)": [2.02, 2.09, 2.18], "C7–Cu(s)": [1.99], "H8–Cu(s)": [1.72, 1.75], "O11–Cu(s)": [2.01]}, "own_bonds_Å": {"C1–C3": 1.41, "C3–C5": 1.41, "C5–C7": 1.39, "C7–C9": 1.42, "C9–O11": 1.26}, "bader_charge_e": -0.98, "bader_charges_e": {"C1": -0.41, "C3": -0.0, "C5": -0.01, "C7": -0.21, "C9": 0.81, "O11": -1.11}, "work_function_eV": {"clean": 5.02, "with_it": 4.3}, "d_band_centre_of_the_bonded_atoms_when_clean_eV": -2.44, "largest_move_of_a_slab_atom_Å": 0.16, "wavenumbers_cm-1": "700i 78 97 115 211 222 264 284 343 367 416 456 577 638 713 786 811 899 922 992 1043 1156 1225 1255 1291 1341 1402 1467 1490 2664 2874 2991 3021", "structure_Å": "C1 0.00 0.00 1.55; H2 0.03 -1.09 1.82; C3 -0.36 0.67 2.73; H4 -0.64 0.05 3.60; C5 -0.27 2.05 2.99; H6 -0.41 2.34 4.04; C7 0.07 3.07 2.11; H8 1.29 2.40 1.05; C9 0.48 4.31 2.68; H10 0.32 4.44 3.77; O11 1.03 5.27 2.07; Cu(s) -1.32 0.69 0.08; Cu(s) -0.02 -1.52 -0.02; Cu(s) 1.28 0.72 0.16; Cu(s) -0.03 2.97 0.12; Cu(s) 2.59 2.92 -0.01; Cu(s) 1.29 5.21 0.08"}}, "run_times": ["a search for a fragment's poses with the learned potential PET-MAD (75 atoms): 730 s on 16 vCPUs (Intel Xeon).", "a search for a step's saddles with the learned potential PET-MAD (75 atoms): 1,101 s on 16 vCPUs (Intel Xeon).", "rev-vdW-DF2 search for a saddle and its ends in our DFT code, with the learned potential PET-MAD choosing the steps (75 atoms): 566 s on 16 vCPUs (AMD EPYC).", "rev-vdW-DF2 relaxation of a slab in our DFT code (64 atoms): 33 s on 16 vCPUs (AMD EPYC).", "rev-vdW-DF2 single point on a slab in our DFT code, with a search for lower electronic states, 3 runs (64 to 75 atoms): 61 to 339 s each on 16 vCPUs (AMD EPYC, Intel Xeon).", "r²SCAN+rVV10 single point on a slab in our DFT code, with a search for lower electronic states, 2 runs (64 to 75 atoms): 156 to 343 s each on 16 vCPUs (AMD EPYC, Intel Xeon).", "optB88-vdW single point on a slab in our DFT code, with a search for lower electronic states, 2 runs (64 to 75 atoms): 51 to 88 s each on 16 vCPUs (AMD EPYC).", "RPBE single point on a slab in our DFT code, with a search for lower electronic states, 2 runs (64 to 75 atoms): 42 to 67 s each on 16 vCPUs (AMD EPYC).", "searches for saddles and their ends with a learned potential, and not DFT (75 atoms): 21 s on one shared H100.", "rev-vdW-DF2 force constants of an adsorbate by finite differences in our DFT code, 2 runs (75 atoms): 526 to 861 s each on 16 vCPUs (AMD EPYC, Intel Xeon)."]}